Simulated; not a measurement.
{"formula": "Sr2ZnIn4Ga3", "space_group": "P-4m2", "property": "electric field gradients and quadrupole couplings", "method": {"name": "r²SCAN", "program": "dft", "known_error": "In our tests on 74 crystals, 83 quadrupole couplings of various elements lay typically 10% from the measured ones, and within 25% four times in five, though small ones can be far off."}, "notes": ["The gradients are for atoms at rest. Vzz is the tensor's principal value of largest size. A coupling is the size of eQVzz/h, for the isotope's tabulated quadrupole moment Q (Stone, IAEA, INDC(NDS)-0833, 2021). A site's number counts its element's sites in the structure's order.", "Spin–orbit coupling is left out, which can move the gradients at and beside In. In our tests it moved some heavy elements' by next to nothing, and Bi's in Bi₂Se₃ by over half."], "caution": "Some of these results are doubtful; see the notes after them.", "structure": {"cell": {"a": 4.622, "c": 11.526}, "sites": [["Sr", "2g", 0, 0.5, 0.2441], ["Zn", "1a", 0, 0, 0], ["In", "1c", 0.5, 0.5, 0.5], ["In", "1d", 0, 0, 0.5], ["In", "2g", 0, 0.5, 0.8702], ["Ga", "1b", 0.5, 0.5, 0], ["Ga", "2g", 0, 0.5, 0.6399]], "relaxed_in": "r²SCAN", "starting_structure": "a calculated one from the Alexandria database"}, "values": {"sites": {"Sr": {"Vzz_1e21_V_per_m2": 1.89, "asymmetry": 0.6, "isotope": "87Sr", "quadrupole_coupling_size_MHz": 14.0, "highest_NQR_line_MHz": 2.26}, "Zn": {"Vzz_1e21_V_per_m2": -4.33, "asymmetry": 0.0, "isotope": "67Zn", "quadrupole_coupling_size_MHz": 12.8, "highest_NQR_line_MHz": 3.83}, "In1": {"Vzz_1e21_V_per_m2": -8.6, "asymmetry": 0.0, "isotope": "115In", "quadrupole_coupling_size_MHz": 161, "highest_NQR_line_MHz": 26.8}, "In2": {"Vzz_1e21_V_per_m2": -9.26, "asymmetry": 0.0, "isotope": "115In", "quadrupole_coupling_size_MHz": 173, "highest_NQR_line_MHz": 28.8}, "In3": {"Vzz_1e21_V_per_m2": 2.05, "asymmetry": 0.22, "isotope": "115In", "quadrupole_coupling_size_MHz": 38.2, "highest_NQR_line_MHz": 6.35}, "Ga1": {"Vzz_1e21_V_per_m2": -5.18, "asymmetry": 0.0, "Vzz_axis": "along c", "isotope": "69Ga", "quadrupole_coupling_size_MHz": 21.4, "highest_NQR_line_MHz": 10.7}, "Ga2": {"Vzz_1e21_V_per_m2": -2.43, "asymmetry": 0.03, "Vzz_axis": "along c (towards a neighbouring In)", "isotope": "69Ga", "quadrupole_coupling_size_MHz": 10.1, "highest_NQR_line_MHz": 5.03}}}, "ground_state": {"method": "r²SCAN", "program": "dft", "energy_above_hull_meV_per_atom": 35, "magnetic_order": "none"}, "notes_on_the_results": {"notes": ["By Löwdin's projections, Ga1's p orbital along the axis of Vzz holds 0.81 electrons, and the two across it 0.73 each on average; Ga2's p orbital along the axis of Vzz holds 0.77 electrons, and the two across it 0.76 each on average. These counts move charge from anions to cations, so they compare only between sites with like neighbours, and to about 0.03 electron. In our tests an imbalance of under 0.2 electron followed the gradient poorly.", "At Sr, Zn, In1, In2 and In3, a coarser mesh of k-points may change the gradient by up to a quarter, or by 0.04 × 10²¹ V/m² where it is small."]}, "run_times": {"this_property": ["r²SCAN single point with electric field gradients, 2 runs (10 atoms): 16 s (768 k-points) and 38 s (1,620 k-points) on 16 vCPUs.", "r²SCAN single point (10 atoms, 384 k-points): 41 s on 4 vCPUs (AMD EPYC).", "Together these used 17 vCPU-minutes."]}}